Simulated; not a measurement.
{"formula": "Li3GdSb2", "space_group": "P-3m1", "property": "Bader charges", "method": {"name": "r²SCAN, with Bader's analysis of the density", "program": "our DFT code", "known_error": "In our tests on over 100 crystals, our DFT code's and VASP's mean charges of an element differed by 0.01 e in the median, and by about 0.3 e at most, in perchlorates, where our DFT code's match a calculation with all the electrons."}, "notes": ["A Bader charge is not an oxidation state: in a salt it's usually smaller, and in an alloy it also counts how the atoms share the space.", "Our own script averages the atoms' charges, and gives any maximum of the density on a bond between two like atoms of a non-metal or metalloid to those atoms.", "The values leave out spin–orbit coupling.", "The remaining notes are on the crystal's structure and ground state.", "With spin–orbit coupling a gap in r²SCAN is usually too narrow, so it needn't be nearer the real one than the gap without.", "r²SCAN can choose the wrong magnetic order, or give one to a crystal that really has none."], "caution": "The crystal's structure or ground state is in some doubt; see the notes after the results.", "structure": {"cell": {"a": 4.551, "c": 7.237}, "sites": [["Li", "1a", 0, 0, 0], ["Li", "2d", "1/3", "2/3", 0.1466], ["Gd", "1b", 0, 0, 0.5], ["Sb", "2d", "1/3", "2/3", 0.7503]], "relaxed_in": "r²SCAN", "starting_structure": "a calculated one, made by putting other elements into a structure from the Materials Project or the Crystallography Open Database and relaxing it with the learned potential PET-OMat"}, "values": {"mean_charges_e": {"Li": 0.86, "Gd": 1.63, "Sb": -2.11}, "mean_basin_volumes_Å3": {"Li": 3.8, "Gd": 19.8, "Sb": 49.2}}, "ground_state": {"method": "r²SCAN", "program": "our DFT code", "energy_above_hull_meV_per_atom": 0, "magnetic_order": "antiferromagnetic"}, "notes_on_the_results": {"notes": ["The remaining notes are on the crystal's structure and ground state.", "In r²SCAN, a gap as narrow as this crystal's is often half the real one, or less."]}, "run_times": {"this_property": ["Our DFT code, r²SCAN single point with Bader charges (12 atoms, 486 k-points, spin-polarised): 32 s on 16 vCPUs (AMD EPYC)."]}}